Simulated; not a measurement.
{"formula": "Ca2SnBi6", "space_group": "C2/m", "property": "Mössbauer parameters", "of": {"nucleus": "119Sn"}, "method": {"name": "r²SCAN+rVV10", "program": "dft", "known_error": "In our tests its isomer shifts missed 27 measured ones by 0.12 mm/s on average, and its splittings were typically a quarter off, and too large for tin(II)."}, "notes": ["The parameters are for atoms at rest. Velocities are for the γ ray of 23.87 keV. The splitting has the sign of eQVzz, for the excited level's tabulated quadrupole moment Q of −132 mb (Stone, IAEA, INDC(NDS)-0833, 2021).", "The isomer shift is against CaSnO₃ or SnO₂, from the density at the nucleus by a straight line that is fitted to the measured shifts of 27 sites. How well it ranks similar crystals hasn't been tested.", "Spin–orbit coupling is left out, which can move the gradients at and beside Sn and Bi. In our tests it moved some heavy elements' by next to nothing, and Bi's in Bi₂Se₃ by over half.", "Where the asymmetry is near 1, the signs and Vzz's axis say little."], "structure": {"cell": {"a": 16.894, "b": 4.337, "c": 8.698, "beta": 119.29}, "sites": [["Ca", "4i", 0.4402, 0, 0.6679], ["Sn", "2a", 0, 0, 0], ["Bi", "4i", 0.0955, 0, 0.6514], ["Bi", "4i", 0.2136, 0, 0.3167], ["Bi", "4i", 0.3458, 0, 0.9832]], "relaxed_in": "r²SCAN+rVV10", "starting_structure": "a calculated one from the Alexandria database"}, "values": {"sites": {"Sn": {"isomer_shift_mm_per_s": 2.67, "quadrupole_splitting_mm_per_s": -1.45, "Vzz_1e21_V_per_m2": 15.4, "asymmetry": 0.95, "Vzz_axis": "at 32° to its shortest bond (to Bi)"}}}, "ground_state": {"method": "r²SCAN+rVV10", "program": "dft", "energy_above_hull_meV_per_atom": 103, "magnetic_order": "none"}, "notes_on_the_results": {"notes": ["By Löwdin's projections, Sn's valence shell holds 1.65 s and 2.54 p electrons, of which the p orbital along the axis of Vzz holds 0.68 electrons, and the two across it 0.93 each on average. These counts move charge from anions to cations, so they compare only between sites with like neighbours, and to about 0.03 electron. In our tests such counts followed large changes of a gradient, but not always those of about 10%. In a few test crystals an s electron was worth about +3.6 mm/s of shift, and a p electron −0.4."]}, "run_times": {"this_property": ["r²SCAN+rVV10 single point with electric field gradients, 2 runs (9 atoms): 21 s (768 k-points) and 22 s (1,600 k-points) on 16 vCPUs (AMD EPYC).", "r²SCAN+rVV10 single point (9 atoms, 384 k-points): 12 s on 16 vCPUs (AMD EPYC).", "Together these used 15 vCPU-minutes."]}}